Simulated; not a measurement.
{"step": "Mo(C6H6)2* → Mo(C6H6)* + C6H6*", "covered_by": "O*, 20 in the cell, or 11.4 a nm²", "abbreviations": {"C6H6": "benzene, C6H6"}, "face": "Mo(110)", "about": "Part of a network of reactions for the thermal atomic layer deposition of Mo on itself. The slab was cut from the crystal at rev-vdW-DF2's lattice (a = 3.149 Å), and is 6.7 Å thick, with its lowest 50% of atoms held. In rev-vdW-DF2's tests of this slab with Cl, CO and an adatom, a finer k-mesh than the energies' moved an energy of adsorption by up to 0.03 eV (1.5%), a wider cell (where the site was the same) by 0.02 eV (0.8%), and more held layers by 0.02 eV (0.9%), where the percentages are of those energies' mean size. ", "method": "Plane-wave PAW DFT in our DFT code. rev-vdW-DF2 made the structures and vibrations, from starts that learned potentials proposed, and r²SCAN+rVV10, optB88-vdW and RPBE are single points on those structures. optB88-vdW is close kin to rev-vdW-DF2, so their agreement shows little. RPBE has no dispersion, so it binds large fragments too weakly, to the slab and to each other. A star marks what is adsorbed. Energies are electronic, with no zero-point energy unless they say so. PET-MAD ran with D3 dispersion. The slab is Mo100, with its lowest 50 atoms held, in a cell of 1.75 nm² by 27.5 Å, with a dipole correction. Its k-mesh is 2×2 shifted for structures and 3×3 for energies, which are extrapolated from a Gaussian smearing of 0.2 eV. Each energy had a search for lower electronic states. rev-vdW-DF2's also tested for a magnet, and the other methods have spin only where it found one. In a bond or a structure the slab's atoms are marked (s) and the layer's (l), and z is from the slab's highest atom under the layer alone. Atoms count as bonded within 1.22 times the sum of their covalent radii plus 0.1 Å, and hollows of different stacking aren't told apart. Wavenumbers are with the slab held still, so by the reduced mass the stretch of a bond to one of its atoms is too low, by up to about half where that atom is much the lighter. The layer is held still too, so the stretch of a heavy atom's bond to one of its light atoms can be several times too low. The layer's copies are spectators, and whatever the equation names is added to them. Every structure has that same count, which stay whole on the slab but are arranged anew, and its energy is taken against the layer alone, as its own search arranged it, which needn't be the lowest way. What is added can squeeze the spectators into the rest of a small cell, which can cost more than on a wide face at this coverage. Only a metal atom that is added, bare or in a complex, may bond to spectators, and not if one of its ligands is their like. Any other bond to one counts as another species, and so as another step. Whether such a layer would form, or last at a process's temperature, isn't tested here. Each reactant and product is at its lowest found, in a cell of its own with the whole layer. But Mo(C6H6)2* was sought by landing the free molecule, so a lower form may lie behind a barrier. A path may pass through such a form, and the values still count from the given one.", "the_layer_alone_in_rev-vdW-DF2": {"copies_by_their_bonds": {"O to 3 Mo": 16, "O to 4 Mo": 4}}, "search": "The learned potential PET-MAD began 64 scans, and refined the lowest. DFT tried 2 of its lowest paths, and a lower one may exist. Moves between sites, of the spectators too, are taken to be faster than the step.", "known_errors": ["Against 15 barriers of small molecules on Ru, Rh, Ir and NiAl, derived from measurements (three are those of functionals that match molecular beams, one of them RPBE), the mean absolute error was 0.41 eV (46% of the mean size) in rev-vdW-DF2, 0.50 (55%) in r²SCAN+rVV10, 0.35 (39%) in optB88-vdW and 0.16 (18%) in RPBE. On average rev-vdW-DF2 put the 7 from the gas 0.56 eV (77%) too low, the 5 splittings on the surface 0.29 eV (31%) too low and the 3 recombinations 0.28 eV (22%) too high. In rev-vdW-DF2, 29 differences between them of over 0.2 eV (0.87 on average) were 58% off, and 86% had the right sign. So rev-vdW-DF2 missed our pass mark (0.2 eV and 25%, with differences under 50% off and 85% right in sign). RPBE met it. Trends between faces are barely tested. No measured case had a halogen, a precursor or a large ligand, or was on Mo or a silicide.", "In all 26 whole reactions that were checked against tabulated enthalpies (of metal halides, carbonyls and RuO₄), all four methods put the way from the gaseous precursor to the film too far uphill, by a mean 1.6 to 1.9 eV a molecule (47% to 57% of the mean size). Their spread doesn't show this error, and how it's shared among the steps is unknown.", "That check is of clean faces. Among spectators only two values were checked, water's binding among O on Ru and CO's barrier to burning among O on Rh (with 0.44 of a layer, against the measured 0.5), and the mean absolute error was 0.18 eV (20% of the mean size) in rev-vdW-DF2, 0.33 (37%) in r²SCAN+rVV10, 0.18 (21%) in optB88-vdW and 0.27 (30%) in RPBE. These are too few for a pass.", "A lower arrangement may exist. A fragment that is no step's reactant has seldom had such a start.", "Of 161 random states and tops on covered faces, a search twice as long from another seed found one lower by over 0.1 eV for 29 (18%), by 1.12 eV at most, and only a higher one for 25. It found one for 1 of the 2 that had none.", "In 14 random cases with no spin in the narrower cells, VASP's r²SCAN+rVV10 gave the saddles' heights over their two ends within 0.008 eV of this program's on average (1.0% of their mean size), and 0.04 eV at worst."], "outcome": "On the lowest proposed path DFT couldn't converge this step's saddle, so the barrier is only an estimate, which may be too high or too low. The top is no stationary point: DFT relaxed it with its reacting coordinates held where PET-MAD's path was highest, and with springs on any other bond within the adsorbate that was about to part. Its distances from the slab were held too, as a first relaxation slid away from that point or was otherwise unsound. ", "reaction_energy_eV": {"covered": {"rev-vdW-DF2": -0.94, "r²SCAN+rVV10": -1.14, "optB88-vdW": -0.79, "RPBE": 1.19, "range": "2.33 eV, 230% of their mean size (0.35 eV without RPBE)", "signs": "differ, but only by RPBE's"}, "clean": {"rev-vdW-DF2": -3.4, "r²SCAN+rVV10": -3.64, "optB88-vdW": -3.3, "RPBE": -2.46}}, "in_rev-vdW-DF2": {"apart": {"Mo(C6H6)2*": "it lies clear of the slab", "Mo(C6H6)*": "Mo to 4 Mo; Mo to a spectator's O", "C6H6*": "C to 2 Mo; C to 1 Mo (×4)"}, "at_the_top": {"bonds_to_the_slab_Å": "none, and the nearest contact is 3.05 Å", "own_bonds_Å": {"Mo1–C2": 2.25, "Mo1–C4": 2.2, "C2–C4": 1.42, "Mo1–C6": 2.35, "C4–C6": 1.41, "Mo1–C8": 2.47, "C6–C8": 1.4, "Mo1–C10": 2.42, "C8–C10": 1.42, "Mo1–C12": 2.32, "C2–C12": 1.41, "C10–C12": 1.41, "Mo1–C14": 2.27, "Mo1–C16": 2.3, "C14–C16": 1.43, "Mo1–C18": 2.39, "C16–C18": 1.42, "Mo1–C20": 2.38, "C18–C20": 1.41, "Mo1–C22": 2.28, "C20–C22": 1.41, "Mo1–C24": 2.23, "C14–C24": 1.43, "C22–C24": 1.44}, "bader_charge_e": 0.9, "bader_charges_e": {"Mo1": 1.2, "C2": -0.11, "C4": -0.13, "C6": -0.09, "C8": -0.08, "C10": -0.09, "C12": -0.11, "C14": -0.11, "C16": -0.12, "C18": -0.09, "C20": -0.09, "C22": -0.12, "C24": -0.12}, "work_function_eV": {"the_layer_alone": 6.07, "with_it": 3.73}, "moment_of_the_cell_μB": 0.93, "wavenumbers_cm-1": "47i 30 37 54 60 77 86 116 138 228 263 303 327 357 369 396 413 435 440 583 585 593 596 621 627 761 765 828 839 843 861 883 895 901 919 935 954 956 988 990 991 998 1000 1004 1036 1114 1123 1126 1135 1140 1153 1305 1317 1366 1406 1406 1414 1429 1445 1465 1481 1513 1528 3072 3089 3094 3098 3105 3107 3110 3114 3117 3119 3166 3167", "to_the_nearest_spectators_Å": ["H11–O(l) 2.17", "H21–O(l) 2.29", "H21–O(l) 2.30"]}}, "notes": ["Mo(C6H6)2* is bound differently on the clean face (C to 3 Mo; C to 1 Mo (×5)), so the two faces' values are of unlike states.", "Mo(C6H6)* is bound differently on the clean face (Mo to 4 Mo; C to 1 Mo (×3); C to 3 Mo; C to 2 Mo (×2)), so the two faces' values are of unlike states.", "Some of the clean face's values are from a cell of another width.", "The clean face's top is no saddle.", "Where a top lies below the reactants or the products, the barrier is only the rise to the higher of those."], "doubts": ["Some of these results are doubtful; see the notes after them."], "notes_on_the_results": {"doubts": ["Mo(C6H6)2* has no bond to the surface, but a Bader charge of +0.80 e in rev-vdW-DF2. The energy of such a transfer of charge depends on the cell's area, and these functionals tend to overstate it.", "Mo(C6H6)* on the clean face has a ring that lies on the slab, and holds its Mo by only one carbon, so it's well on the way to splitting."]}, "run_times": ["a search for a fragment's layers with the learned potential PET-MAD (137 atoms): 3,365 s on 16 vCPUs (AMD EPYC).", "anneals by molecular dynamics, and relaxations with a learned potential, and not DFT (120 atoms): 127 s on one shared H100.", "relaxations with a learned potential, and not DFT (120 atoms): 2 s on one shared H100.", "rev-vdW-DF2 relaxation of a slab in our DFT code, 4 runs (120 atoms): 97 to 181 s each on 16 vCPUs (AMD EPYC).", "rev-vdW-DF2 single point on a slab in our DFT code, with a search for lower electronic states, 2 runs (120 atoms): 64 to 420 s each on 16 vCPUs (AMD EPYC).", "a search for a fragment's poses with the learned potential PET-MAD (125 atoms): 539 s on 16 vCPUs (AMD EPYC).", "a search for a step's saddles with the learned potential PET-MAD, 2 runs (125 to 145 atoms): 5,659 to 6,172 s each on 16 vCPUs (AMD EPYC).", "a search for a fragment's poses among spectators with the learned potential PET-MAD (145 atoms): 636 s on 16 vCPUs (AMD EPYC).", "rev-vdW-DF2 search for a saddle and its ends in our DFT code, with the learned potential PET-MAD choosing the steps (145 atoms): 40,958 s on 16 vCPUs (Intel Xeon).", "a run of our DFT code that needed more memory (120 atoms): 266 s on 16 vCPUs (AMD EPYC).", "rev-vdW-DF2 single point on a slab in our DFT code, with a search for lower electronic states, 2 runs (120 to 145 atoms): 310 to 463 s each on 32 vCPUs (AMD EPYC).", "r²SCAN+rVV10 single point on a slab in our DFT code, with a search for lower electronic states (120 atoms): 423 s on 16 vCPUs (AMD EPYC).", "optB88-vdW single point on a slab in our DFT code, with a search for lower electronic states (120 atoms): 142 s on 16 vCPUs (AMD EPYC).", "RPBE single point on a slab in our DFT code, with a search for lower electronic states (120 atoms): 119 s on 16 vCPUs (AMD EPYC).", "rev-vdW-DF2 relaxation of a held top in our DFT code, with the learned potential PET-MAD choosing the steps (145 atoms): 1,210 s on 16 vCPUs (Intel Xeon).", "r²SCAN+rVV10 single point on a slab in our DFT code, with a search for lower electronic states (145 atoms): 422 s on 32 vCPUs (AMD EPYC).", "optB88-vdW single point on a slab in our DFT code, with a search for lower electronic states (145 atoms): 239 s on 32 vCPUs (AMD EPYC).", "RPBE single point on a slab in our DFT code, with a search for lower electronic states (145 atoms): 826 s on 32 vCPUs (Intel Xeon).", "rev-vdW-DF2 force constants of an adsorbate by finite differences in our DFT code, 5 runs (145 atoms): 2,475 to 4,671 s each on 16 vCPUs (AMD EPYC, Intel Xeon)."]}